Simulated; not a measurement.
{"subject": "Diffusion of one Mg adatom on Zr(0001)", "series": ["Adatoms on Zr(0001), in which the adatom changes", "Mg adatoms on metals' close-packed faces, in which the substrate's metal changes"], "substrate": "The cell has Zr₆₄ and one adatom, in 12.74 × 12.74 Å at 60°, and is 22.8 Å high. It was cut from the hcp crystal (a = 3.185 Å in PBEsol, and r²SCAN+rVV10's c/a of 1.589), with close-packed rows along x, and its lowest 32 atoms are held. The clean slab was relaxed in each semilocal method, also from one random shake, which found nothing lower by over 0.02 eV. No other reconstruction was tried, whatever the real face does.", "method": {"PBEsol": "Plane-wave PAW in the DFT code, with a cutoff of 420 eV (the middle of a smooth one), 3 × 3 k-points centred on Γ, Gaussian smearing of 0.15 eV extrapolated to zero, and a dipole correction. Sites and saddles were run without spin, unless a test of each found a lower magnetic state. Each site and saddle is converged to 0.03 eV/Å on DFT's own forces, and each saddle's DFT curvature along its path is negative or nearly zero, unless a doubt says otherwise. Forces had an SCF tolerance of 1e-6 eV an atom, which is looser than the default. Each energy had the default, and the program's search for lower electronic states. In a magnetic slab that search keeps the order of the slab's moments.", "r²SCAN+rVV10": "Converged in the same way at its own lattice constant (+1.5%), with a cutoff of 450 eV. PBEsol's points didn't give its barriers, so it had a search of its own, from those paths.", "RPBE": "Converged in the same way at its own lattice constant (+2.4%), with a cutoff of 420 eV. Its points began at PBEsol's, and it had no search of its own for other sites or paths.", "search": "The learned potential PET-MAD-S v1.6.0, corrected to this case's 16 PBEsol points, proposed the structures. From 6 unlike places it found 1 site and traced 1 path between sites, and 6 exchanges with one surface atom, of which DFT followed the lowest if it came within about 0.6 eV of the hops. Every energy here is DFT's, but which sites a saddle joins, and the stability of each point in other directions, rest on that corrected potential. An exchange that DFT didn't follow can still end far below the adatom's lowest site.", "left_out": "The energies have no zero-point or thermal part, and no spin–orbit coupling. The cell is neutral, and the surface has no defects but those named."}, "known_errors": ["Against 87 measured barriers on flat faces, mostly of metals, r²SCAN+rVV10's median error is 26% (0.08 eV), more often too high than too low, which misses our mark of 20%. Between cases that share an adatom or a substrate and differ by over 0.1 eV, it has the right order in 169 of 186 pairs, with a mean error of 47% of the mean difference. The measurements have errors too, and those of different laboratories sometimes differ severalfold. On the 67 that all three have, the median errors are 25% in r²SCAN+rVV10, 26% in PBEsol and 19% in RPBE.", "Against 26 measured adsorption energies of metal atoms, nearly all on metals, r²SCAN+rVV10's median error is 26% (0.53 eV; always guessing the measured median gives 15%), and it binds too strongly in 21. That misses our mark of 10%.", "A harder search from other starts, begun on another potential, was made for 24 random cases of this sort. It changed none of 31 barriers by over 0.03 eV, and 2 more had a value in only one of the searches. Rearranged structures are only met by chance, and it met one over 0.1 eV below the usual search's lowest in 1 of those cases. In one its lowest site was 1.6 eV (20%) higher.", "In 15 random cases on flat metals, two more layers with a finer k-mesh and more vacuum changed barriers by a mean of 0.01 eV (2% of their mean size) and at most 0.03 eV, and adsorption energies by a mean of 0.04 eV (1% or less of their mean size) and at most 0.14 eV. In 1 case the larger cell gave no barrier. In one more the two cells' lowest sites were unlike structures, 2.8 eV apart.", "In 11 random cases on flat metals, a wider cell changed barriers by a mean of 0.01 eV (3% of their mean size) and at most 0.07 eV, and adsorption energies by a mean of 0.04 eV (1% of their mean size) and at most 0.11 eV. In one more the two cells' lowest sites were unlike structures, 1.1 eV apart."], "meanings": "An adsorption energy is from the clean slab and the free atom, and is negative where the atom binds. A barrier for hopping is the highest saddle on the lowest route that was found from the adatom's lowest site to a copy of it, less that site's energy. A structure counts as rearranged, and not as a site, if an atom of the slab has left its place, or if the adatom lies over 2 Å below where it would touch the slab from above (by covalent radii).", "doubts": ["Some of these results are doubtful; see the notes after them."], "energies_eV": {"barrier for hopping, in the easiest direction": {"PBEsol": 0.064, "r²SCAN+rVV10": 0.036, "RPBE": 0.075}, "adsorption energy": {"PBEsol": -1.983, "r²SCAN+rVV10": -2.032, "RPBE": -1.495}}, "agreement_between_methods": ["The barrier for hopping spans 0.039 eV among these 3 methods, or 67% of their mean size.", "The adsorption energy spans 0.537 eV among these 3 methods, or 29% of their mean size.", "They agree on the sign of each energy that more than one of them gives."], "rates_per_second": {"about": "At 25, 100, 250 and 400 °C, for crossing one copy of that saddle from the site that its barrier counts from, by transition-state theory with no tunnelling or recrossing. Every method takes PBEsol's prefactors, which treat the adatom alone, on a held slab, as a quantum harmonic oscillator. The prefactors haven't been checked against measurements, and an error of 0.1 eV in a barrier changes a rate 49-fold at 25 °C and 5.6-fold at 400 °C.", "hopping, in the easiest direction": {"prefactor": "2.8e12, 2.8e12, 2.8e12, 2.8e12 (from vibrations of 2.5, 2.5 and 6.3 THz at the site, and 2.3 and 6.4 THz across the saddle)", "note": "The barrier is under 3 kT from 25 °C in PBEsol, r²SCAN+rVV10 and RPBE. The motion is then no longer by separate hops, and the rate is only a scale.", "PBEsol": "2.3e11, 3.8e11, 6.7e11, 9.2e11", "r²SCAN+rVV10": "6.9e11, 9.1e11, 1.2e12, 1.5e12", "RPBE": "1.5e11, 2.7e11, 5.2e11, 7.6e11", "fastest_over_slowest": "4.6, 3.4, 2.4, 2"}}, "routes_in_PBEsol": {"barrier for hopping, in the easiest direction": "Routes of this height span the whole plane. On the corrected potential one of them has 1 move, of 3.2 Å, and advances by (3.2, 0.0) Å."}, "sites_and_saddles_in_PBEsol": {"lowest site": {"place": "an hcp hollow (above an atom of the second layer)", "nearest_neighbours_A": "3 Zr at 3.04", "height_over_the_clean_slab's_outermost_atom_A": 2.35, "most_displaced_atom_of_the_slab": "Zr, by 0.10 Å", "adatom's_Hirshfeld_moment_muB": 0.0, "change_in_the_work_function_eV": -0.34, "atoms_around_the_adatom_A": "Mg 0.00 0.00 0.00; Zr 1.59 -0.91 -2.43; Zr -1.59 -0.91 -2.42; Zr 0.00 1.84 -2.42; Zr 0.00 -3.65 -2.26; Zr 3.17 1.84 -2.26; Zr -3.18 1.84 -2.26"}, "saddle of the hop": {"energy_over_the_lowest_site_eV": 0.064, "place": "0.4 Å from an fcc hollow (above no atom of the second layer)", "nearest_neighbours_A": "1 Zr at 2.91, 1 Zr at 3.13, 1 Zr at 3.19", "height_over_the_clean_slab's_outermost_atom_A": 2.36, "most_displaced_atom_of_the_slab": "Zr, by 0.18 Å", "adatom's_Hirshfeld_moment_muB": 0.0, "change_in_the_work_function_eV": -0.33, "adatom's_rough_share_of_the_motion_along_the_path": 0.87, "atoms_around_the_adatom_A": "Mg 0.00 0.00 0.00; Zr 0.09 -1.42 -2.54; Zr -1.50 1.35 -2.39; Zr 1.67 1.34 -2.37; Zr -3.03 -1.35 -2.26; Zr 3.22 -1.36 -2.27"}}, "in_the_other_searches": {"r²SCAN+rVV10": {"lowest site": {"place": "an hcp hollow (above an atom of the second layer)", "nearest_neighbours_A": "3 Zr at 3.04", "size_of_the_adatom's_moment_muB": 0.03}, "saddle of the easiest hop": {"place": "0.7 Å from an hcp hollow (above an atom of the second layer)", "nearest_neighbours_A": "1 Zr at 2.85, 1 Zr at 3.21, 1 Zr at 3.22", "size_of_the_adatom's_moment_muB": 0.01}}}, "clean_surface": {"work_function_eV": {"PBEsol": 4.28, "r²SCAN+rVV10": 4.06, "RPBE": 4.03}, "top_layer's_d_band_centre_from_the_Fermi_level_eV": {"PBEsol": {"Zr": 1.35}}, "largest_Hirshfeld_moment_of_an_atom_muB": {"PBEsol": 0.0, "r²SCAN+rVV10": 1.06, "RPBE": 0.62}}, "free_atom": {"moment_muB": {"PBEsol": 0.0, "r²SCAN+rVV10": 0.0, "RPBE": 0.0}}, "notes_on_the_results": {"doubts": ["For the lowest site, saddle of the hop and clean slab, the program warned in RPBE that it couldn't confirm the electronic state as the lowest.", "The clean slab is magnetic in r²SCAN+rVV10 (up to 1.06 μB on an atom) and RPBE (up to 0.62 μB on an atom), but not in PBEsol. That magnetism may be an error of the functional, which its values then carry."]}, "run_times": ["r²SCAN+rVV10 relaxation of a bulk metal in the DFT code (2 atoms): 15 s on 8 vCPUs (AMD EPYC).", "r²SCAN+rVV10 relaxation of a clean slab (64 atoms): 4,417 s on 16 vCPUs (AMD EPYC).", "PBEsol relaxation of a bulk metal in the DFT code (2 atoms): 10 s on 8 vCPUs (AMD EPYC).", "PBEsol relaxation of a clean slab, 2 runs (64 atoms): 70 to 541 s each on 16 vCPUs (AMD EPYC).", "search for sites and paths on the learned potential PET-MAD-S v1.6.0 (65 atoms): 142 s on 8 vCPUs (Intel Xeon).", "PBEsol single points that steer the search in the DFT code, 3 runs (65 atoms): 12 to 18 s each on one H100.", "search for sites and paths on the learned potential PET-MAD-S v1.6.0, corrected to the DFT points so far, 7 runs (65 atoms): 58 to 330 s each on 8 vCPUs (AMD EPYC, Intel Xeon).", "PBEsol points that settle a minimum, and its search for lower states, in the DFT code (65 atoms): 51 s on one H100.", "PBEsol points that settle a saddle, and its search for lower states, in the DFT code, 2 runs (65 atoms): 35 to 41 s each on one H100.", "PBEsol single point of a clean slab, with the search for lower states, in the DFT code (64 atoms): 431 s on 16 vCPUs (AMD EPYC).", "PBEsol states of a free atom in the DFT code (1 atoms): 6 s on 8 vCPUs (AMD EPYC).", "PBEsol single points for the adatom's vibrations in the DFT code, 2 runs (65 atoms): 18 to 24 s each on one H100.", "r²SCAN+rVV10 single point of a clean slab, with the search for lower states, in the DFT code (64 atoms): 990 s on 16 vCPUs (AMD EPYC).", "r²SCAN+rVV10 states of a free atom in the DFT code (1 atoms): 36 s on 8 vCPUs (AMD EPYC).", "r²SCAN+rVV10 points that settle a minimum, and its search for lower states, in the DFT code, 2 runs (65 atoms): 70 to 82 s each on one H100.", "r²SCAN+rVV10 points that settle a saddle, and its search for lower states, in the DFT code, 3 runs (65 atoms): 37 to 67 s each on one H100.", "r²SCAN+rVV10 single points that steer the search in the DFT code, 2 runs (65 atoms): 15 to 20 s each on one H100.", "RPBE relaxation of a bulk metal in the DFT code (2 atoms): 9 s on 8 vCPUs (AMD EPYC).", "RPBE relaxation of a clean slab, 2 runs (64 atoms): 153 to 916 s each on 16 vCPUs (Intel Xeon).", "RPBE single point of a clean slab, with the search for lower states, in the DFT code (64 atoms): 1,692 s on 16 vCPUs (Intel Xeon).", "RPBE states of a free atom in the DFT code (1 atoms): 7 s on 8 vCPUs (AMD EPYC).", "RPBE points that settle a minimum, and its search for lower states, in the DFT code (65 atoms): 57 s on one H100.", "RPBE points that settle a saddle, and its search for lower states, in the DFT code (65 atoms): 79 s on one H100."]}